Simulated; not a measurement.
{"series": "The Ni vacancy on NiAl (CsCl type)", "what_changes": "the face", "about": "These values are gathered from the members' own records, and the series may have further members that aren't given here. A pair of members is compared in the methods that have both. The methods disagree on it if two put it in opposite orders, each by more than any stated margin, and it's otherwise too close to tell if one is within that margin. Signs are counted likewise. A percentage is null where the mean size is within the margin. Agreement between methods doesn't show that they're right.", "quantities": [{"quantity": "its migration barrier in the easiest direction, in eV", "methods_and_checks": ["Plane-wave DFT, on the structures of each member's meta-GGA, which began from a learned potential's search. PBEsol and RPBE are single points. A migration barrier is the highest saddle of the lowest route found on which the defect advances without end, over the lowest form that has the same atoms, which needn't lie on that route. The faces are bare and relaxed, and are ideal cuts unless a note says otherwise. A plane's energy here is the mean of an ideal cut's two sides, so a single face of another plane can be lower. This method missed its lab check. The main method differed from 11 measured barriers of a metal's own adatom, on faces of Al, Cu, Ir, Rh and W, by 22% on average (9 too high), and gave no value for 1 more. Our limit for passing is 20%. Vacancies, formation energies and compounds' faces are unchecked."], "members": [{"member": "(100)"}, {"member": "(110)", "note": "Its cell has 80 sites.", "r²SCAN": 1.9, "PBEsol": 1.8, "RPBE": 1.61}, {"member": "(111)", "note": "Its cell has 99 sites. In r²SCAN the Ni adatom on (111) forms for under 0.15 eV, so in equilibrium this face wouldn't stay as it was cut.", "r²SCAN": 2.0, "PBEsol": 1.91, "RPBE": 1.6}, {"member": "(210)"}, {"member": "(211)", "note": "Its cell has 96 sites.", "r²SCAN": 1.69, "PBEsol": 1.65, "RPBE": 1.44}]}, {"quantity": "its activation energy in the easiest direction, with its effective formation from the bulk at the exact composition, in eV", "methods_and_checks": ["Plane-wave DFT, on the structures of each member's meta-GGA, which began from a learned potential's search. PBEsol and RPBE are single points. A migration barrier is the highest saddle of the lowest route found on which the defect advances without end, over the lowest form that has the same atoms, which needn't lie on that route. The faces are bare and relaxed, and are ideal cuts unless a note says otherwise. A plane's energy here is the mean of an ideal cut's two sides, so a single face of another plane can be lower. This method missed its lab check. The main method differed from 11 measured barriers of a metal's own adatom, on faces of Al, Cu, Ir, Rh and W, by 22% on average (9 too high), and gave no value for 1 more. Our limit for passing is 20%. Vacancies, formation energies and compounds' faces are unchecked."], "members": [{"member": "(100)"}, {"member": "(110)", "note": "Its cell has 80 sites.", "r²SCAN": 2.63, "PBEsol": 2.49, "RPBE": 2.32}, {"member": "(111)", "note": "Its cell has 99 sites. In r²SCAN the Ni adatom on (111) forms for under 0.15 eV, so in equilibrium this face wouldn't stay as it was cut.", "r²SCAN": 3.08, "PBEsol": 2.95, "RPBE": 2.63}, {"member": "(210)"}, {"member": "(211)", "note": "Its cell has 96 sites.", "r²SCAN": 1.91, "PBEsol": 1.82, "RPBE": 1.74}]}]}